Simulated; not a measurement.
{"formula": "SrNb2O4", "space_group": "Pbcm", "property": "point defect", "of": {"defect": "interstitial H"}, "method": {"name": "HSE06 supercell at one k-point, with the atoms held where r²SCAN left them after a search in PBEsol, and corrected for its size", "program": "VASP 6.6.1, with our DFT code for the band gap and the permittivities, and pydefect 0.10.1 for the correction", "known_error": "Hydrogen's levels were 0.09 eV from measured ones on average in eight semiconductors."}, "notes": ["Charges from +1 to −1 were calculated, in a supercell of 112 atoms whose images lie 11.8 Å apart. There, at one mean-value k-point, away from Γ, VASP relaxed 13 defect structures with PBEsol, and then, with r²SCAN, the best at each charge that the defect held. A relaxation stops, often at its first step in the second functional, once it is predicted to gain under 4 meV more in the first or 8 meV in the second, and that gain is counted. One that runs out of steps may have up to 50 meV left. The size correction (after Kumagai and Oba) uses a static permittivity of 8.0 to 14.1 by axis.", "Only its likeliest places were calculated, so a lower one may have been missed. Only the nearest neighbours are listed, so longer bonds may be left out.", "The remaining notes are on the crystal's structure and ground state.", "The gap in r²SCAN is typically 20 to 30% too narrow, by our tests."], "values": {"host_band_gap_eV": 1.89, "stable_charges": [1, -1], "transition_levels": [{"charges": "+1/-1", "above_valence_band_eV": 0.4, "below_conduction_band_eV": 1.49}]}, "structure": {"cell": {"a": 5.092, "b": 12.537, "c": 5.879}, "sites": [["Sr", "4d", 0.1987, 0.0036, 0.25], ["Nb", "4c", 0.3454, 0.25, 0], ["Nb", "4d", 0.1572, 0.7472, 0.25], ["O", "4d", 0.4876, 0.6461, 0.25], ["O", "4d", 0.4886, 0.8507, 0.25], ["O", "8e", 0.0093, 0.1445, 0.5044]], "relaxed_in": "r²SCAN", "starting_structure": "a calculated one from the Materials Project"}, "ground_state": {"method": "r²SCAN", "program": "our DFT code", "energy_above_hull_meV_per_atom": 0, "magnetic_order": "none"}, "notes_on_the_results": {"notes": ["VASP then ran HSE06 on three of the defect's structures and on the perfect cell, with the atoms held. Those are the states that were stable in r²SCAN or might become so, and the hybrid hasn't tested any other charge. The valence-band top is the perfect cell's highest level, moved by r²SCAN's step from its k-point to the true top, and the gap of 1.9 eV is HSE06's by our DFT code.", "As the Fermi level rises through the gap, the defect's charge goes from +1 to −1. (+1/−1) lies 0.40 eV above the valence-band top and 1.49 eV below the conduction-band bottom. It takes more than one electron at once (negative U), and there the charge 0 lies 0.33 eV higher by a hydrogen-like estimate.", "Counting from the valence-band top, the study from r²SCAN's energies, in the same gap, has (+1/−1) at 0.30 eV.", "At a charge of +1, it has 3 Nb at 1.77 Å. At a charge of −1, it has 4 O at 2.33 to 2.62 Å and 3 Sr at 2.35 to 2.45 Å."]}, "run_times": {"this_property": ["Our DFT code, r²SCAN single point (28 atoms, 24 k-points): 16 s on 4 vCPUs (Intel Xeon 6975P-C).", "Our DFT code, HSE06 single point with band energies (28 atoms, 64 k-points, bands at 3 k-points): 2.8 min on 32 vCPUs (AMD EPYC).", "Our DFT code, r²SCAN single point with band energies (28 atoms, 64 k-points, bands at 4 k-points): 27 s on 4 vCPUs (AMD EPYC).", "Our DFT code, r²SCAN DFPT Γ-point phonons, permittivity and Born charges with their ground state (28 atoms, 48 k-points, further k-points of its own for the field's response): 2.4 min on 16 vCPUs (AMD EPYC).", "pydefect, finite-size charge corrections, 23 runs: 2 to 4 s each on 4 vCPUs, summing to 62 s.", "Its runs, timed or not, include those on the perfect crystal, and the semilocal search for the defect's structures."]}}